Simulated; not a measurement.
{"material": "amorphous Lu₀.₇Zr₀.₃O₁.₆₅ on monolayer MoSe₂", "family": "amorphous insulators on monolayer channels", "design": {"channel": "MoSe2", "host": "Lu", "guest": "Zr", "share": 0.3, "nitrogen": 0}, "what": "one periodic stack of amorphous Lu₀.₇Zr₀.₃O₁.₆₅ and monolayer MoSe₂, with two interfaces", "formula": "Lu30Mo12Zr13H8O75Se24", "method": "A stack is periodic, with one perfect trigonal prismatic sheet of 12 formula units between the two faces of a film of the insulator. The film was melted and quenched alone by the learned potential PET-MAD, with every mass set to 25 u, and four hydrogens on each face, which extra anions balance (two H₂O in an oxide). Restraints kept it within 21 Å, the anions apart, and each hydrogen on an anion near its face. That potential, with D3's dispersion, laid the sheet on the film and set the stack's height. Then r²SCAN+rVV10 relaxed its atoms for up to about eight steps at Γ, and r²SCAN at one other k-point lined up the sheet and the film's middle by the potentials at their atoms. The insulator's edges are medians over 6 cells of the glass alone, which PET-MAD quenched and r²SCAN relaxed. They are from PBE0 with 1/ε∞ of exact exchange, in one snapshot of PET-MAD's zero-point and 300 K vibrations. The sheet is cut from the 2H crystal, as r²SCAN+rVV10 relaxes that. Its edges are the free sheet's in HSE06, each moved as spin–orbit coupling moves r²SCAN's. The code is our DFT code, but for the crystal, the spin–orbit shifts and the glass's ε∞, which are VASP's.", "check_against_measurements": {"summary": "This method failed its check, against 20 barriers for holes by photoemission on MoS₂ and WS₂ of one or more layers. A change of insulator was 1.31 eV off (root mean square), where 0.5 was allowed and predicting no change gives 1.28. The values were 1.0 eV off, and the worst, one each of TiO₂ and ZnO, 2.5 eV. Three changes of channel on silica were 0.95 eV off, against 0.57. Six conduction edges by internal photoemission were from 0.4 eV too low to 1.4 eV too high. These figures are from before hydrogen was tethered to the anions in the melt. The channel's gap, which the barrier for electrons subtracts, is unchecked, as are the density, the permittivity and the bonds.", "properties": {}}, "caveats": ["The barriers rest on the dipoles of the film's faces, which the potential and the assumed amount of hydrogen set, and the standard errors leave that out. The potential feels no long-range field, and nothing keeps a film unpolarised. So a stack's barriers are for the film's middle, between faces whose own can differ by 2 eV. An insulator that is grown on a sheet may meet it quite differently, and its screening of the sheet's gap isn't included.", "A stack has a gap if r²SCAN gives it over 0.3 eV at its one k-point. The others are averaged in, and the mean is unsound if they are the majority.", "By our own rule, a cell is partly crystallised if its cations' strongest Bragg peak is over half a perfect crystal's. Glassy ones have 0.15 to 0.4 of it, and some lie between.", "The hybrid's gaps of these glasses can miss those of real films by about 2 eV either way. Silica's is 9.9 eV against a measured 8.9 (Afanas'ev and Stesmans, 2000).", "The quick quench leaves defects in some films, such as molecules of water, or silicon with under four anions."], "this_stack": {"electron_barrier_ev": 1.912, "hole_barrier_ev": 2.112, "r2scan_gap_at_one_k_point_ev": 1.918}, "mean_of_all_stacks": {"electron_barrier_ev": 2.535, "hole_barrier_ev": 1.491, "percent_with_a_gap": 100.0}, "partly_crystallised": false, "strongest_bragg_peak_of_the_cations": 0.211, "closest_pair_across_without_hydrogen": {"atoms": "Se–O", "angstrom": 2.91}, "hydrogens_on_no_anion": 0, "quench_ps": 14.7, "structure_from_learned_potential": {"lattice_angstrom": [[11.46, 0.0, 0.0], [-5.73, 9.924, 0.0], [0.0, 0.0, 25.069]], "sites_fractional": [["Mo", 0.1747, 0.6525, 0.0763], ["Se", 0.8403, 0.3185, 0.0107], ["Se", 0.8401, 0.319, 0.1426], ["Mo", 0.3409, 0.9862, 0.0764], ["Se", 0.0079, 0.6532, 0.0107], ["Se", 0.0089, 0.6531, 0.1416], ["Mo", 0.1752, 0.1519, 0.0763], ["Se", 0.8411, 0.8196, 0.0112], ["Se", 0.8411, 0.8188, 0.1437], ["Mo", 0.3407, 0.4841, 0.0759], ["Se", 0.0058, 0.1507, 0.0126], ["Se", 0.009, 0.1538, 0.1424], ["Mo", 0.5075, 0.8183, 0.0777], ["Se", 0.1735, 0.4852, 0.0102], ["Se", 0.1757, 0.486, 0.1423], ["Mo", 0.5091, 0.319, 0.0756], ["Se", 0.1732, 0.9842, 0.0105], ["Se", 0.1751, 0.9873, 0.1424], ["Mo", 0.6756, 0.6517, 0.077], ["Se", 0.3409, 0.318, 0.0095], ["Se", 0.3425, 0.318, 0.1409], ["Mo", 0.8397, 0.9845, 0.0781], ["Se", 0.5085, 0.6527, 0.0109], ["Se", 0.5065, 0.6483, 0.1424], ["Mo", 0.6737, 0.1521, 0.0771], ["Se", 0.342, 0.819, 0.0107], ["Se", 0.3403, 0.8199, 0.1423], ["Mo", 0.8409, 0.4859, 0.0766], ["Se", 0.5081, 0.1514, 0.01], ["Se", 0.507, 0.153, 0.1425], ["Mo", 0.0076, 0.8196, 0.077], ["Se", 0.6761, 0.4871, 0.0102], ["Se", 0.6743, 0.485, 0.1425], ["Mo", 0.0073, 0.3199, 0.0768], ["Se", 0.6739, 0.9846, 0.0117], ["Se", 0.6731, 0.9855, 0.1438], ["O", 0.3302, 0.5334, 0.768], ["O", 0.2945, 0.9045, 0.6291], ["O", 0.2335, 0.9446, 0.5193], ["O", 0.8449, 0.4642, 0.3516], ["O", 0.195, 0.5724, 0.4536], ["Lu", 0.3457, 0.2473, 0.7271], ["Lu", 0.6004, 0.709, 0.3727], ["O", 0.725, 0.8499, 0.4404], ["O", 0.9487, 0.0999, 0.366], ["O", 0.9924, 0.0999, 0.2572], ["O", 0.3382, 0.7737, 0.5297], ["O", 0.9054, 0.0802, 0.7662], ["O", 0.6352, 0.9129, 0.3543], ["Lu", 0.2548, 0.6927, 0.6094], ["O", 0.4808, 0.2094, 0.6786], ["Zr", 0.4134, 0.9931, 0.558], ["O", 0.7207, 0.2615, 0.7768], ["Lu", 0.3255, 0.5368, 0.5135], ["Lu", 0.2602, 0.5019, 0.3874], ["Lu", 0.6667, 0.9194, 0.6481], ["O", 0.5196, 0.4453, 0.7478], ["O", 0.0641, 0.0748, 0.4775], ["O", 0.1042, 0.6699, 0.3644], ["O", 0.9064, 0.5927, 0.263], ["O", 0.1523, 0.1501, 0.6861], ["Zr", 0.9364, 0.0446, 0.5382], ["O", 0.97, 0.8412, 0.6597], ["O", 0.9211, 0.8134, 0.5401], ["Zr", 0.2703, 0.1628, 0.5217], ["O", 0.5272, 0.0277, 0.4894], ["O", 0.2835, 0.1087, 0.335], ["Lu", 0.592, 0.8767, 0.5159], ["O", 0.0448, 0.4064, 0.365], ["Lu", 0.7261, 0.2249, 0.4996], ["O", 0.0193, 0.3507, 0.7792], ["O", 0.8678, 0.0486, 0.6657], ["Lu", 0.7258, 0.5555, 0.3123], ["O", 0.7519, 0.9029, 0.5688], ["Lu", 0.9229, 0.9336, 0.3039], ["O", 0.432, 0.5354, 0.4367], ["O", 0.3594, 0.4006, 0.6616], ["Lu", 0.0943, 0.8828, 0.5922], ["O", 0.7068, 0.1752, 0.4012], ["O", 0.5374, 0.0657, 0.301], ["O", 0.6081, 0.303, 0.4753], ["O", 0.9887, 0.2232, 0.5672], ["O", 0.0255, 0.3601, 0.6684], ["O", 0.057, 0.8752, 0.2678], ["O", 0.057, 0.6378, 0.7257], ["Lu", 0.6236, 0.3292, 0.6204], ["O", 0.5907, 0.3556, 0.2739], ["Zr", 0.385, 0.569, 0.2692], ["Lu", 0.1425, 0.5138, 0.7283], ["O", 0.1872, 0.4946, 0.5799], ["Zr", 0.7013, 0.4407, 0.7594], ["O", 0.3976, 0.6724, 0.3426], ["Zr", 0.4085, 0.3043, 0.3083], ["O", 0.9962, 0.1918, 0.888], ["Lu", 0.1687, 0.2905, 0.619], ["O", 0.6157, 0.7107, 0.6583], ["O", 0.8149, 0.5164, 0.8211], ["O", 0.9089, 0.4228, 0.5033], ["Zr", 0.0459, 0.2117, 0.8137], ["Lu", 0.8381, 0.2034, 0.7206], ["Zr", 0.4599, 0.5677, 0.7003], ["O", 0.2124, 0.2058, 0.7976], ["O", 0.3416, 0.0625, 0.7623], ["O", 0.306, 0.3621, 0.2567], ["Lu", 0.8735, 0.7748, 0.4454], ["Lu", 0.6902, 0.2644, 0.3199], ["Lu", 0.9037, 0.6202, 0.6686], ["O", 0.1163, 0.0812, 0.5809], ["O", 0.799, 0.0786, 0.4876], ["O", 0.7173, 0.5988, 0.4986], ["Lu", 0.9764, 0.6996, 0.7915], ["O", 0.7415, 0.7505, 0.3064], ["Lu", 0.1482, 0.1201, 0.3978], ["Lu", 0.0777, 0.2773, 0.2971], ["O", 0.7723, 0.404, 0.6863], ["Zr", 0.204, 0.0012, 0.8211], ["O", 0.7474, 0.5436, 0.6028], ["Lu", 0.9662, 0.3875, 0.5887], ["O", 0.0039, 0.6845, 0.463], ["O", 0.3316, 0.1855, 0.4465], ["O", 0.1515, 0.8181, 0.8366], ["O", 0.5434, 0.9431, 0.5914], ["O", 0.8053, 0.6339, 0.7347], ["O", 0.7212, 0.6138, 0.3952], ["Zr", 0.4716, 0.8732, 0.3067], ["Zr", 0.0287, 0.5352, 0.3061], ["Lu", 0.1832, 0.8863, 0.3366], ["O", 0.2331, 0.3123, 0.3594], ["O", 0.3296, 0.6411, 0.6784], ["Lu", 0.4793, 0.1303, 0.4181], ["O", 0.0215, 0.9007, 0.3792], ["Lu", 0.5708, 0.4505, 0.4427], ["O", 0.8912, 0.3137, 0.2767], ["O", 0.7443, 0.2652, 0.5838], ["Lu", 0.4345, 0.0193, 0.699], ["O", 0.6253, 0.0368, 0.7021], ["O", 0.2638, 0.0886, 0.8928], ["Lu", 0.6953, 0.6912, 0.5742], ["Lu", 0.8808, 0.5863, 0.5324], ["Lu", 0.9776, 0.499, 0.4229], ["O", 0.3377, 0.9154, 0.3967], ["O", 0.4861, 0.7673, 0.2475], ["O", 0.0406, 0.6439, 0.5959], ["O", 0.5025, 0.5208, 0.3191], ["O", 0.2951, 0.3413, 0.5409], ["O", 0.5175, 0.6737, 0.5413], ["O", 0.2654, 0.8019, 0.2786], ["Zr", 0.9834, 0.9923, 0.7088], ["Lu", 0.225, 0.7805, 0.4605], ["O", 0.5439, 0.3158, 0.3724], ["O", 0.4321, 0.1774, 0.5663], ["Zr", 0.7785, 0.0433, 0.4055], ["O", 0.0242, 0.9154, 0.777], ["O", 0.1853, 0.5063, 0.278], ["H", 0.8753, 0.2969, 0.2387], ["H", 0.0973, 0.9271, 0.2359], ["H", 0.941, 0.6602, 0.2353], ["H", 0.2658, 0.8134, 0.2404], ["H", 0.9848, 0.1735, 0.9255], ["H", 0.3435, 0.4884, 0.7976], ["H", 0.7581, 0.2825, 0.8123], ["H", 0.2869, 0.1774, 0.9036]]}, "structure_after_r2scan": {"lattice_angstrom": [[11.46, 0.0, 0.0], [-5.73, 9.924, 0.0], [0.0, 0.0, 25.069]], "sites_fractional": [["Mo", 0.1827, 0.582, 0.0785], ["Se", 0.8498, 0.2493, 0.013], ["Se", 0.8509, 0.2491, 0.1449], ["Mo", 0.3506, 0.9165, 0.079], ["Se", 0.0164, 0.5832, 0.0126], ["Se", 0.018, 0.5827, 0.1457], ["Mo", 0.1847, 0.083, 0.0786], ["Se", 0.8489, 0.7481, 0.0137], ["Se", 0.8513, 0.7512, 0.1461], ["Mo", 0.3495, 0.4162, 0.0806], ["Se", 0.0172, 0.0818, 0.0128], ["Se", 0.0184, 0.0831, 0.1448], ["Mo", 0.5171, 0.7507, 0.0803], ["Se", 0.1844, 0.4154, 0.0128], ["Se", 0.1808, 0.4153, 0.1455], ["Mo", 0.5183, 0.2506, 0.0799], ["Se", 0.1837, 0.9156, 0.0125], ["Se", 0.1848, 0.9167, 0.1449], ["Mo", 0.6834, 0.5829, 0.0809], ["Se", 0.3521, 0.2519, 0.0136], ["Se", 0.3502, 0.2487, 0.1462], ["Mo", 0.8502, 0.9164, 0.0793], ["Se", 0.517, 0.5831, 0.0148], ["Se", 0.5148, 0.5837, 0.1477], ["Mo", 0.6832, 0.0823, 0.0796], ["Se", 0.3514, 0.7499, 0.0129], ["Se", 0.3473, 0.7481, 0.1451], ["Mo", 0.8505, 0.4169, 0.0793], ["Se", 0.5176, 0.084, 0.0132], ["Se", 0.5169, 0.0827, 0.1461], ["Mo", 0.0171, 0.7494, 0.0795], ["Se", 0.6839, 0.4181, 0.0136], ["Se", 0.6853, 0.4162, 0.1465], ["Mo", 0.0172, 0.2488, 0.0788], ["Se", 0.6829, 0.9159, 0.0133], ["Se", 0.6848, 0.9172, 0.1464], ["O", 0.3233, 0.5458, 0.7661], ["O", 0.2913, 0.9219, 0.6262], ["O", 0.2283, 0.9575, 0.5168], ["O", 0.8477, 0.4962, 0.3483], ["O", 0.1879, 0.5842, 0.4533], ["Lu", 0.3386, 0.2612, 0.7262], ["Lu", 0.6014, 0.7348, 0.3738], ["O", 0.7278, 0.8717, 0.4414], ["O", 0.9483, 0.1235, 0.366], ["O", 0.9804, 0.1346, 0.2554], ["O", 0.335, 0.7877, 0.527], ["O", 0.9024, 0.0953, 0.7677], ["O", 0.6281, 0.9385, 0.3605], ["Lu", 0.2515, 0.7096, 0.6071], ["O", 0.4752, 0.2241, 0.678], ["Zr", 0.41, 0.0082, 0.5538], ["O", 0.714, 0.2739, 0.7759], ["Lu", 0.323, 0.5528, 0.5132], ["Lu", 0.2608, 0.5221, 0.388], ["Lu", 0.6589, 0.9329, 0.6463], ["O", 0.5126, 0.4593, 0.7465], ["O", 0.0627, 0.0961, 0.4754], ["O", 0.1071, 0.6944, 0.3656], ["O", 0.9275, 0.6546, 0.2649], ["O", 0.1447, 0.1645, 0.6854], ["Zr", 0.9341, 0.0584, 0.5368], ["O", 0.9667, 0.8572, 0.6587], ["O", 0.9196, 0.8364, 0.5377], ["Zr", 0.2681, 0.1779, 0.5189], ["O", 0.5234, 0.0422, 0.4846], ["O", 0.2828, 0.1317, 0.3324], ["Lu", 0.5902, 0.8929, 0.5135], ["O", 0.0503, 0.4361, 0.3591], ["Lu", 0.7207, 0.2442, 0.4976], ["O", 0.0144, 0.3653, 0.78], ["O", 0.8593, 0.0609, 0.6671], ["Lu", 0.7323, 0.5902, 0.31], ["O", 0.7489, 0.9206, 0.5681], ["Lu", 0.918, 0.9682, 0.303], ["O", 0.4313, 0.554, 0.4365], ["O", 0.3563, 0.4146, 0.6596], ["Lu", 0.0921, 0.8986, 0.5911], ["O", 0.7319, 0.2191, 0.402], ["O", 0.5289, 0.0979, 0.3204], ["O", 0.6005, 0.318, 0.4719], ["O", 0.9845, 0.235, 0.5676], ["O", 0.0181, 0.3707, 0.6681], ["O", 0.0527, 0.9085, 0.2656], ["O", 0.0484, 0.648, 0.7261], ["Lu", 0.6188, 0.3451, 0.6197], ["O", 0.5968, 0.3857, 0.2726], ["Zr", 0.3924, 0.6055, 0.2694], ["Lu", 0.1355, 0.5251, 0.7269], ["O", 0.1821, 0.509, 0.5792], ["Zr", 0.6926, 0.4524, 0.758], ["O", 0.3955, 0.6958, 0.3458], ["Zr", 0.4114, 0.3325, 0.3064], ["O", 0.9989, 0.2052, 0.8919], ["Lu", 0.1662, 0.3032, 0.6174], ["O", 0.6105, 0.725, 0.6567], ["O", 0.8043, 0.5254, 0.8204], ["O", 0.9062, 0.4388, 0.5018], ["Zr", 0.0431, 0.2282, 0.8151], ["Lu", 0.8329, 0.2151, 0.7209], ["Zr", 0.4545, 0.5817, 0.6987], ["O", 0.2067, 0.2209, 0.7968], ["O", 0.3327, 0.0761, 0.7614], ["O", 0.3091, 0.3927, 0.2556], ["Lu", 0.8751, 0.7965, 0.4443], ["Lu", 0.6985, 0.2986, 0.3192], ["Lu", 0.8991, 0.6352, 0.668], ["O", 0.1166, 0.0981, 0.5792], ["O", 0.7976, 0.0992, 0.4882], ["O", 0.7189, 0.6176, 0.4971], ["Lu", 0.9668, 0.7087, 0.7919], ["O", 0.741, 0.7839, 0.3068], ["Lu", 0.1475, 0.1441, 0.3958], ["Lu", 0.0883, 0.316, 0.2922], ["O", 0.7655, 0.4186, 0.6856], ["Zr", 0.1922, 0.0099, 0.8199], ["O", 0.7445, 0.5599, 0.6016], ["Lu", 0.9607, 0.3968, 0.588], ["O", 0.0008, 0.7001, 0.4611], ["O", 0.3257, 0.1922, 0.4434], ["O", 0.1469, 0.8293, 0.835], ["O", 0.5388, 0.9588, 0.5883], ["O", 0.7989, 0.6477, 0.7342], ["O", 0.7228, 0.6387, 0.3933], ["Zr", 0.4591, 0.9006, 0.3184], ["Zr", 0.038, 0.5739, 0.3027], ["Lu", 0.1771, 0.9108, 0.3355], ["O", 0.2336, 0.3356, 0.357], ["O", 0.3237, 0.6554, 0.6767], ["Lu", 0.479, 0.1494, 0.4104], ["O", 0.019, 0.9241, 0.3771], ["Lu", 0.5724, 0.4725, 0.4411], ["O", 0.8958, 0.3555, 0.2725], ["O", 0.7393, 0.2827, 0.5821], ["Lu", 0.4271, 0.033, 0.6978], ["O", 0.6189, 0.0516, 0.7006], ["O", 0.2023, 0.0806, 0.8946], ["Lu", 0.6951, 0.7095, 0.5725], ["Lu", 0.8811, 0.6021, 0.5311], ["Lu", 0.9705, 0.5114, 0.4196], ["O", 0.3383, 0.9257, 0.3905], ["O", 0.4856, 0.8057, 0.2552], ["O", 0.0384, 0.6658, 0.5953], ["O", 0.5062, 0.5501, 0.3176], ["O", 0.2908, 0.356, 0.5386], ["O", 0.5156, 0.6903, 0.5404], ["O", 0.2555, 0.8229, 0.2785], ["Zr", 0.9765, 0.0061, 0.7083], ["Lu", 0.2203, 0.793, 0.457], ["O", 0.5427, 0.343, 0.3704], ["O", 0.4293, 0.192, 0.5637], ["Zr", 0.7823, 0.0712, 0.407], ["O", 0.0159, 0.9255, 0.7765], ["O", 0.1917, 0.5431, 0.2721], ["H", 0.8807, 0.329, 0.2353], ["H", 0.0983, 0.9619, 0.2346], ["H", 0.9746, 0.7504, 0.2531], ["H", 0.2707, 0.8292, 0.2404], ["H", 0.0124, 0.1506, 0.9176], ["H", 0.3371, 0.5018, 0.7962], ["H", 0.7507, 0.2956, 0.8115], ["H", 0.2395, 0.1742, 0.9035]]}, "definitions": "The barrier for holes is the channel's valence edge less the insulator's, and that for electrons is the insulator's conduction edge less the channel's. By our own rule, the glass's valence edge passes over one filled level for every 20 anions, which in oxides usually puts it 0.2 to 0.7 eV under the highest, and with nitrogen can put it further. Its conduction edge passes over up to as many empty levels that are spread over fewer than ten atoms.", "run_times": ["r²SCAN and HSE06 on the channel in our DFT code, 2 runs (3 to 12 atoms): 10 to 58 s each on 16 vCPUs (AMD EPYC).", "melt, quench and vibrations of the glass with PET-MAD, 6 runs (98 atoms): 1,719 to 1,880 s each on 4 vCPUs (AMD EPYC).", "r²SCAN relaxation of the glass in our DFT code, 6 runs (98 atoms): 248 to 1,108 s each on 16 vCPUs (AMD EPYC, Intel Xeon).", "levels of the glass in our DFT code, once with HSE06 and twice with dielectric-dependent PBE0, 6 runs (98 atoms): 368 to 1,515 s each on 16 vCPUs (AMD EPYC, Intel Xeon).", "melt and quench of the film with PET-MAD, 16 runs (126 atoms): 690 to 2,438 s each on 4 vCPUs (AMD EPYC, Intel Xeon).", "relaxation of the sheet on the film with PET-MAD and D3, 16 runs (162 atoms): 338 to 727 s each on 4 vCPUs (AMD EPYC).", "r²SCAN+rVV10 relaxation of the stack in our DFT code, 16 runs (162 atoms): 112 to 568 s each on 16 vCPUs (AMD EPYC, Intel Xeon)."]}